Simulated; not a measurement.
{"formula": "Cs", "space_group": "Fm-3m", "property": "relaxed structure and ground state", "method": {"name": "r²SCAN0", "program": "dft", "in_general": "The crystal is relaxed with density functional theory in a plane-wave PAW code, using r²SCAN0, a hybrid of r²SCAN with a quarter of exact exchange, with spin. DFT starts from a learned potential's guess (PET-MAD or PET-OMat) where that lies near the starting structure, and from the starting structure too where the guess goes far. A few collinear magnetic orders are tried wherever a moment survives, and the relaxation keeps the starting symmetry unless such an order lowers it. All this is at 0 K, for perfectly ordered crystals, without zero-point energy, spin–orbit coupling, a Hubbard U or long-range dispersion forces. Here r²SCAN relaxes each crystal first and searches its magnetic orders. r²SCAN0 then relaxes it again on a coarser k-mesh, and its energy is corrected to the usual mesh by the change that r²SCAN shows between the two. In HSE06, where we tested it, that leaves an error of about 2 meV per atom in an insulator, and up to 20 in a metal. Where both functionals give a crystal no moments and a gap of over 0.15 eV, and r²SCAN shows that the coarser mesh displaces its structure, that is corrected in the same way."}, "notes": ["r²SCAN0 began from r²SCAN's result, and ran on a coarser k-mesh. Its energy is corrected to the usual mesh by the change that r²SCAN shows between the two, which in a metal leaves it uncertain by 5 to 20 meV per atom."], "structure": {"cell": {"a": 7.945}, "sites": [["Cs", "4a", 0, 0, 0]], "relaxed_in": "r²SCAN0", "starting_structure": "a calculated one from the Materials Project", "before_relaxation": {"space_group": "Fm-3m", "cell": {"a": 7.897}, "sites": [["Cs", "4a", 0, 0, 0]]}}, "values": {"volume_Å3_per_atom": 125.38, "density_g_per_cm3": 1.76, "formation_energy_eV_per_atom": -0.005, "band_gap_eV": 0.0, "magnetic_order": "none"}, "notes_on_the_results": {"notes": ["Relaxed Cs: space group Fm-3m, 1 atom in the primitive cell, 125.38 Å³ per atom, 1.76 g/cm³", "Neighbours: Cs has 12 Cs at 5.62 Å [cuboctahedron].", "Formation energy: −0.005 eV per atom, from bcc Cs (space group Im-3m).", "Magnetism: no moments.", "r²SCAN had relaxed the crystal to 124.48 Å³ per atom.", "Band gap (r²SCAN0): none, so it is a metal."]}, "run_times": {"this_calculation": ["r²SCAN single point, 3 runs (1 atom): from 4 s (5×5×5 k-mesh, spin-polarised) to 6 s (12×12×12 k-mesh) on 4 vCPUs (AMD EPYC), summing to 14 s.", "r²SCAN relaxation, 2 runs (1 atom): 6 s (9×9×9 k-mesh, 6 steps) and 7 s (12×12×12 k-mesh, 4 steps) on 4 vCPUs (AMD EPYC).", "r²SCAN0 relaxation (1 atom, 7×7×7 k-mesh, 4 steps): 56 s on 16 vCPUs (AMD EPYC).", "Together these used 17 vCPU-minutes."]}}